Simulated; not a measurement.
{"formula": "In2O3", "space_group": "Pbca", "property": "quasiparticle band gap", "method": {"name": "G₀W₀ from r²SCAN, without phonons or spin–orbit coupling, but for the values that name the coupling", "program": "dft", "known_error": "In our tests on 25 oxides such as SnO₂, CaO and LaAlO₃, G₀W₀ from r²SCAN missed 12 measured band gaps by 0.4 eV on average, either way, and lay 0.3 above 13 edges of absorption."}, "notes": ["For the gap with spin–orbit coupling, each band edge is moved as the coupling moves it in r²SCAN.", "Excitons absorb light below this gap: by some tens of meV in a covalent semiconductor, by up to several tenths of an eV in an oxide, and by 1 to 4 eV where molecular ions or separate groups, such as NO₂⁻ or VO₄³⁻, hold them.", "The DFT code gives the quasiparticle levels, and our own scripts extrapolate them in plane waves and k-points and interpolate them onto a denser mesh of k-points.", "Coordinates of k are in the reciprocal axes of the conventional cell.", "The remaining notes are on the crystal's structure and ground state.", "A real form can lie above another if it is made at high pressure or temperature. DFT can also misrank two forms, as r²SCAN puts rutile above anatase, and hcp Co above bcc."], "caution": "Some of these results are doubtful; see the notes after them.", "structure": {"cell": {"a": 5.515, "b": 5.701, "c": 15.948}, "sites": [["In", "8c", 0.0001, 0.2026, 0.0707], ["In", "8c", 0.0025, 0.2432, 0.8182], ["O", "8c", 0.141, 0.1218, 0.2018], ["O", "8c", 0.1468, 0.6588, 0.5523], ["O", "8c", 0.2058, 0.5246, 0.8753]], "relaxed_in": "r²SCAN", "starting_structure": "a calculated one from the Materials Project"}, "values": {"band_gap_eV": 2.87, "gap_type": "direct, or nearly so", "valence_top_at": "Γ", "conduction_bottom_at": "Γ", "least_direct_gap_eV": 2.87, "numerical_error_eV": 0.08, "quasiparticle_weight_at_valence_top": 0.76, "quasiparticle_weight_at_conduction_bottom": 0.83, "gap_between_the_same_states_in_r²SCAN_eV": 1.71, "gap_between_the_same_states_with_bare_exchange_eV": 10.2, "band_gap_with_spin_orbit_eV": 2.87, "least_direct_gap_with_spin_orbit_eV": 2.87}, "measured": ["Measured on In2O3 (Ia-3): band gap 2.8 eV (indirect).", "Measured on In2O3 (cubic, Ia-3): band gap 2.8 eV (direct).", "Measured on In2O3 (Ia-3): band gap 2.7 eV.", "Measured on In2O3 (Ia-3): optical gap 3.75 eV (direct, undoped).", "Measured on In2O3 (Ia-3): optical gap 3.7 eV.", "Measured on In2O3 (Ia-3): optical gap 3.7 eV (roughly, the onset of strong absorption, above a weak onset, at an unstated temperature)."], "ground_state": {"method": "r²SCAN", "program": "dft", "energy_above_hull_meV_per_atom": 32, "band_gap_eV": 1.7, "magnetic_order": "none"}, "notes_on_the_results": {"notes": ["Other k-points, in another valley or along a flat band, lie so near an edge in energy that whether the gap is direct is too close to tell. Taken at face value, the valence band is about as high at the zone-boundary point k = (0.5, 0, 0) as at Γ.", "On 16 k-points, with the screening and the empty bands cut off at 100 eV, G₀W₀'s gap is an unconverged 2.41 eV. Extrapolating the mesh, from 4 and 16 points, changes that by +0.04 eV. Extrapolating the basis, by runs with harder PAW files and cutoffs of up to 260 eV on a coarser mesh, and by a remainder that is fitted to higher cutoffs in small cells, changes it by +0.42 eV. The numerical error is about ±0.08 eV, mostly from the basis.", "Spin–orbit coupling changes r²SCAN's gap by under 0.02 eV.", "The remaining notes are on the crystal's structure and ground state.", "The crystal lies 32 meV per atom above another structure of this formula, a measured one (COD 2310009) in space group Ia-3."]}, "run_times": {"this_property": ["G₀W₀@r²SCAN quasiparticle energies with their ground state, 3 runs (40 atoms): from 69 s (2 k-points, 1,314 bands, 100 eV screening cutoff) to 2.6 min (2 k-points, 1,465 bands, 105 eV screening cutoff) on 4 vCPUs (Intel Xeon), summing to 5.6 min.", "G₀W₀@r²SCAN quasiparticle energies with their ground state, 2 runs (40 atoms): 40 s (16 k-points, 1,314 bands, 100 eV screening cutoff) and 3.1 min (2 k-points, 5,013 bands, 260 eV screening cutoff) on 60 vCPUs.", "G₀W₀@r²SCAN quasiparticle energies with their ground state (40 atoms, 2 k-points, 2,653 bands, 165 eV screening cutoff): 75 s on 16 vCPUs (AMD EPYC).", "r²SCAN single point with band energies, 2 runs (40 atoms, 18 k-points): 11 s (bands at 6 k-points) and 20 s (bands at 2 k-points) on 4 vCPUs (AMD EPYC).", "r²SCAN+SOC single point with band energies (40 atoms, 18 k-points, with a search for the band edges over many further k-points): 40 s on 16 vCPUs (AMD EPYC).", "Together these used 4.7 vCPU-hours."]}}